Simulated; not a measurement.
{"series": "Ions by the loss of X from SnF3X, in the gas", "what_changes": "the ligand X", "about": "These values are gathered from the members' own records, and the series may have further members that aren't given here. A pair of members is compared in the methods that have both. The methods disagree on it if two put it in opposite orders, each by more than any stated margin, and it's otherwise too close to tell if one is within that margin. Signs are counted likewise. A percentage is null where the mean size is within the margin. Agreement between methods doesn't show that they're right.", "quantities": [{"quantity": "the threshold at 0 K of dissociative attachment, with the electron on what is lost, in eV", "methods_and_checks": ["A threshold is the least energy that an electron has to bring for the parts at rest, with no barrier or resonance calculated, and a negative one means that the step gives out energy. Single points in PySCF, in a triple-zeta basis with diffuse functions (quadruple zeta for CCSD(T)), on ωB97X-D3(BJ) structures, with a shared spin–orbit shift and, unless the value is vertical, zero-point energy. A member may never have been made. Each ion has the lowest form that any start reached. Other isomers weren't searched for, and may lie lower. Thresholds of attachment aren't checked against measurements."], "members": [{"member": "e⁻ + SnMeF3 → SnF3 + CH3⁻ (X = Me)", "ωB97M-V": 3.0, "PBE0-D3(BJ)": 3.03, "r²SCAN-D4": 2.88, "B2GP-PLYP-D3(BJ)": 3.07, "CCSD(T)": 3.08}, {"member": "e⁻ + SnF4 → SnF3 + F⁻ (X = F)", "ωB97M-V": 1.17, "PBE0-D3(BJ)": 1.15, "r²SCAN-D4": 1.17, "B2GP-PLYP-D3(BJ)": 1.14, "CCSD(T)": 1.33}, {"member": "e⁻ + SnF3Cl → SnF3 + Cl⁻ (X = Cl)", "ωB97M-V": -0.04, "PBE0-D3(BJ)": -0.03, "r²SCAN-D4": -0.09, "B2GP-PLYP-D3(BJ)": 0.0, "CCSD(T)": 0.11}, {"member": "e⁻ + SnF3Br → SnF3 + Br⁻ (X = Br)", "ωB97M-V": -0.27, "PBE0-D3(BJ)": -0.25, "r²SCAN-D4": -0.31, "B2GP-PLYP-D3(BJ)": -0.19, "CCSD(T)": -0.15}, {"member": "e⁻ + SnF3I → SnF3 + I⁻ (X = I)", "ωB97M-V": -0.54, "PBE0-D3(BJ)": -0.5, "r²SCAN-D4": -0.59, "B2GP-PLYP-D3(BJ)": -0.4, "CCSD(T)": -0.41}, {"member": "e⁻ + SnF3(NH2) → SnF3 + NH2⁻ (X = NH2, amido)", "ωB97M-V": 2.43, "PBE0-D3(BJ)": 2.45, "r²SCAN-D4": 2.32, "B2GP-PLYP-D3(BJ)": 2.44, "CCSD(T)": 2.5}, {"member": "e⁻ + SnF3(OH) → SnF3 + OH⁻ (X = OH, hydroxo)", "ωB97M-V": 1.9, "PBE0-D3(BJ)": 1.9, "r²SCAN-D4": 1.85, "B2GP-PLYP-D3(BJ)": 1.88, "CCSD(T)": 2.0}], "agreement": {"margin": 0.05, "all methods": {"on_each_member's_sign": {"agree": 6, "disagree": 1}, "on_each_pair's_order": {"agree": 21, "disagree": 0}}, "PBE0-D3(BJ) against ωB97M-V": {"on_each_member's_sign": {"agree": 6, "disagree": 0, "too_close_to_tell": 1}, "on_each_pair's_order": {"agree": 21, "disagree": 0}, "mean_difference": 0.0143, "mean_absolute_difference_as_percent_of_the_mean_size": 1.5, "mean_absolute_difference_in_changes_between_members_as_percent_of_their_mean_size": 1.4}, "r²SCAN-D4 against ωB97M-V": {"on_each_member's_sign": {"agree": 6, "disagree": 0, "too_close_to_tell": 1}, "on_each_pair's_order": {"agree": 21, "disagree": 0}, "mean_difference": -0.06, "mean_absolute_difference_as_percent_of_the_mean_size": 4.5, "mean_absolute_difference_in_changes_between_members_as_percent_of_their_mean_size": 2.8}, "B2GP-PLYP-D3(BJ) against ωB97M-V": {"on_each_member's_sign": {"agree": 6, "disagree": 0, "too_close_to_tell": 1}, "on_each_pair's_order": {"agree": 21, "disagree": 0}, "mean_difference": 0.0414, "mean_absolute_difference_as_percent_of_the_mean_size": 4.2, "mean_absolute_difference_in_changes_between_members_as_percent_of_their_mean_size": 4.3}, "CCSD(T) against ωB97M-V": {"on_each_member's_sign": {"agree": 6, "disagree": 0, "too_close_to_tell": 1}, "on_each_pair's_order": {"agree": 21, "disagree": 0}, "mean_difference": 0.116, "mean_absolute_difference_as_percent_of_the_mean_size": 8.7, "mean_absolute_difference_in_changes_between_members_as_percent_of_their_mean_size": 2.4}}}, {"quantity": "the threshold at 0 K of dissociative ionisation, in eV", "methods_and_checks": ["A threshold is the least energy that an electron has to bring for the parts at rest, with no barrier or resonance calculated, and a negative one means that the step gives out energy. Single points in PySCF, in a triple-zeta basis with diffuse functions (quadruple zeta for CCSD(T)), on ωB97X-D3(BJ) structures, with a shared spin–orbit shift and, unless the value is vertical, zero-point energy. A member may never have been made. Each ion has the lowest form that any start reached. Other isomers weren't searched for, and may lie lower. The check that follows covers only the members that are marked as within it. On 16 measured thresholds of dissociative ionisation (of halomethanes, three hydrides and three carbonyls), ωB97M-V is off by a mean of 0.25 eV (2.1%), which passes the limit of 3% that was set beforehand, as do its trends."], "members": [{"member": "e⁻ + SnMeF3 → SnF3⁺ + CH3 + 2 e⁻ (X = Me)", "ωB97M-V": 13.2, "PBE0-D3(BJ)": 13.12, "r²SCAN-D4": 12.96, "B2GP-PLYP-D3(BJ)": 13.18, "CCSD(T)": 13.22}, {"member": "e⁻ + SnF4 → SnF3⁺ + F + 2 e⁻ (X = F)", "ωB97M-V": 14.65, "PBE0-D3(BJ)": 14.53, "r²SCAN-D4": 14.67, "B2GP-PLYP-D3(BJ)": 14.66, "CCSD(T)": 14.77}, {"member": "e⁻ + SnF3Cl → SnF3⁺ + Cl + 2 e⁻ (X = Cl)", "ωB97M-V": 13.69, "PBE0-D3(BJ)": 13.65, "r²SCAN-D4": 13.69, "B2GP-PLYP-D3(BJ)": 13.67, "CCSD(T)": 13.72}, {"member": "e⁻ + SnF3Br → SnF3⁺ + Br + 2 e⁻ (X = Br)", "ωB97M-V": 13.11, "PBE0-D3(BJ)": 13.17, "r²SCAN-D4": 13.22, "B2GP-PLYP-D3(BJ)": 13.2, "CCSD(T)": 13.2}, {"member": "e⁻ + SnF3I → SnF3⁺ + I + 2 e⁻ (X = I)", "ωB97M-V": 12.53, "PBE0-D3(BJ)": 12.63, "r²SCAN-D4": 12.62, "B2GP-PLYP-D3(BJ)": 12.68, "CCSD(T)": 12.62}, {"member": "e⁻ + SnF3(NH2) → SnF3⁺ + NH2 + 2 e⁻ (X = NH2, amido)", "ωB97M-V": 13.25, "PBE0-D3(BJ)": 13.15, "r²SCAN-D4": 13.06, "B2GP-PLYP-D3(BJ)": 13.25, "CCSD(T)": 13.31}, {"member": "e⁻ + SnF3(OH) → SnF3⁺ + OH + 2 e⁻ (X = OH, hydroxo)", "ωB97M-V": 13.75, "PBE0-D3(BJ)": 13.64, "r²SCAN-D4": 13.67, "B2GP-PLYP-D3(BJ)": 13.78, "CCSD(T)": 13.87}], "agreement": {"margin": 0.05, "all methods": {"on_each_member's_sign": {"agree": 7, "disagree": 0}, "on_each_pair's_order": {"agree": 17, "disagree": 2, "too_close_to_tell": 2}}, "PBE0-D3(BJ) against ωB97M-V": {"on_each_member's_sign": {"agree": 7, "disagree": 0}, "on_each_pair's_order": {"agree": 17, "disagree": 0, "too_close_to_tell": 4}, "mean_difference": -0.0414, "mean_absolute_difference_as_percent_of_the_mean_size": 0.6, "mean_absolute_difference_in_changes_between_members_as_percent_of_their_mean_size": 13.0}, "r²SCAN-D4 against ωB97M-V": {"on_each_member's_sign": {"agree": 7, "disagree": 0}, "on_each_pair's_order": {"agree": 17, "disagree": 2, "too_close_to_tell": 2}, "mean_difference": -0.0414, "mean_absolute_difference_as_percent_of_the_mean_size": 0.8, "mean_absolute_difference_in_changes_between_members_as_percent_of_their_mean_size": 21.0}, "B2GP-PLYP-D3(BJ) against ωB97M-V": {"on_each_member's_sign": {"agree": 7, "disagree": 0}, "on_each_pair's_order": {"agree": 18, "disagree": 0, "too_close_to_tell": 3}, "mean_difference": 0.0343, "mean_absolute_difference_as_percent_of_the_mean_size": 0.3, "mean_absolute_difference_in_changes_between_members_as_percent_of_their_mean_size": 9.3}, "CCSD(T) against ωB97M-V": {"on_each_member's_sign": {"agree": 7, "disagree": 0}, "on_each_pair's_order": {"agree": 19, "disagree": 0, "too_close_to_tell": 2}, "mean_difference": 0.0757, "mean_absolute_difference_as_percent_of_the_mean_size": 0.6, "mean_absolute_difference_in_changes_between_members_as_percent_of_their_mean_size": 6.3}}}, {"quantity": "the threshold at 0 K of dissociative attachment, with the electron on what remains, in eV", "methods_and_checks": ["A threshold is the least energy that an electron has to bring for the parts at rest, with no barrier or resonance calculated, and a negative one means that the step gives out energy. Single points in PySCF, in a triple-zeta basis with diffuse functions (quadruple zeta for CCSD(T)), on ωB97X-D3(BJ) structures, with a shared spin–orbit shift and, unless the value is vertical, zero-point energy. A member may never have been made. Each ion has the lowest form that any start reached. Other isomers weren't searched for, and may lie lower. Thresholds of attachment aren't checked against measurements."], "members": [{"member": "e⁻ + SnMeF3 → SnF3⁻ + CH3 (X = Me)", "ωB97M-V": -1.09, "PBE0-D3(BJ)": -1.06, "r²SCAN-D4": -1.22, "B2GP-PLYP-D3(BJ)": -1.17, "CCSD(T)": -1.05}, {"member": "e⁻ + SnF4 → SnF3⁻ + F (X = F)", "ωB97M-V": 0.37, "PBE0-D3(BJ)": 0.34, "r²SCAN-D4": 0.49, "B2GP-PLYP-D3(BJ)": 0.31, "CCSD(T)": 0.5}, {"member": "e⁻ + SnF3Cl → SnF3⁻ + Cl (X = Cl)", "ωB97M-V": -0.59, "PBE0-D3(BJ)": -0.53, "r²SCAN-D4": -0.49, "B2GP-PLYP-D3(BJ)": -0.68, "CCSD(T)": -0.55}, {"member": "e⁻ + SnF3Br → SnF3⁻ + Br (X = Br)", "ωB97M-V": -1.17, "PBE0-D3(BJ)": -1.01, "r²SCAN-D4": -0.96, "B2GP-PLYP-D3(BJ)": -1.15, "CCSD(T)": -1.07}, {"member": "e⁻ + SnF3I → SnF3⁻ + I (X = I)", "ωB97M-V": -1.75, "PBE0-D3(BJ)": -1.56, "r²SCAN-D4": -1.56, "B2GP-PLYP-D3(BJ)": -1.67, "CCSD(T)": -1.66}, {"member": "e⁻ + SnF3(NH2) → SnF3⁻ + NH2 (X = NH2, amido)", "ωB97M-V": -1.04, "PBE0-D3(BJ)": -1.04, "r²SCAN-D4": -1.12, "B2GP-PLYP-D3(BJ)": -1.1, "CCSD(T)": -0.96}, {"member": "e⁻ + SnF3(OH) → SnF3⁻ + OH (X = OH, hydroxo)", "ωB97M-V": -0.54, "PBE0-D3(BJ)": -0.55, "r²SCAN-D4": -0.51, "B2GP-PLYP-D3(BJ)": -0.57, "CCSD(T)": -0.41}], "agreement": {"margin": 0.05, "all methods": {"on_each_member's_sign": {"agree": 7, "disagree": 0}, "on_each_pair's_order": {"agree": 17, "disagree": 2, "too_close_to_tell": 2}}, "PBE0-D3(BJ) against ωB97M-V": {"on_each_member's_sign": {"agree": 7, "disagree": 0}, "on_each_pair's_order": {"agree": 17, "disagree": 0, "too_close_to_tell": 4}, "mean_difference": 0.0571, "mean_absolute_difference_as_percent_of_the_mean_size": 7.3, "mean_absolute_difference_in_changes_between_members_as_percent_of_their_mean_size": 13.1}, "r²SCAN-D4 against ωB97M-V": {"on_each_member's_sign": {"agree": 7, "disagree": 0}, "on_each_pair's_order": {"agree": 17, "disagree": 2, "too_close_to_tell": 2}, "mean_difference": 0.0629, "mean_absolute_difference_as_percent_of_the_mean_size": 13.1, "mean_absolute_difference_in_changes_between_members_as_percent_of_their_mean_size": 20.3}, "B2GP-PLYP-D3(BJ) against ωB97M-V": {"on_each_member's_sign": {"agree": 7, "disagree": 0}, "on_each_pair's_order": {"agree": 17, "disagree": 0, "too_close_to_tell": 4}, "mean_difference": -0.0314, "mean_absolute_difference_as_percent_of_the_mean_size": 6.4, "mean_absolute_difference_in_changes_between_members_as_percent_of_their_mean_size": 9.1}, "CCSD(T) against ωB97M-V": {"on_each_member's_sign": {"agree": 7, "disagree": 0}, "on_each_pair's_order": {"agree": 18, "disagree": 0, "too_close_to_tell": 3}, "mean_difference": 0.0871, "mean_absolute_difference_as_percent_of_the_mean_size": 9.3, "mean_absolute_difference_in_changes_between_members_as_percent_of_their_mean_size": 5.8}}}]}